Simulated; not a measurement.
{"step": "H in the O vacancy + H on a nearby anion → the vacancy + H₂, in a cell of charge +2", "site": "a vacancy of O", "place": "5.9 Å into the orthorhombic Hf₀.₅Zr₀.₅O₂ from interface 1, orthorhombic Hf₀.₅Zr₀.₅O₂(100) under amorphous SiO₂", "stack": "orthorhombic Hf₀.₅Zr₀.₅O₂(100) on amorphous SiO₂", "series": ["the reactions of one O vacancy (at O57, a vacancy of O) in a stack of orthorhombic Hf₀.₅Zr₀.₅O₂(100) on amorphous SiO₂, by the reagent", "the step H in the O vacancy + H on a nearby anion → the vacancy + H₂, in a cell of charge +2, at the O vacancy of orthorhombic Hf₀.₅Zr₀.₅O₂ in a stack of orthorhombic Hf₀.₅Zr₀.₅O₂(100) on amorphous SiO₂, by its depth at interface 1, orthorhombic Hf₀.₅Zr₀.₅O₂(100) under amorphous SiO₂"], "model": "The clean cell has 261 atoms and is 11.3 × 11.3 Å in the plane. It repeats 13 Å of orthorhombic Hf₀.₅Zr₀.₅O₂ and 13 Å of amorphous SiO₂, with no vacuum. The periodic stack has 13 Å of orthorhombic Hf₀.₅Zr₀.₅O₂(100), at its own lattice, and 13 Å of amorphous SiO₂, with two abrupt interfaces and no hydrogen. The crystal's longest axis is normal to the interfaces, so it is polarised along them, and not across them. The glass was melted and quenched between the crystal's faces, with springs to keep the crystal whole, on the learned potential NEP89, and then annealed on the learned potential PET-MAD, while a restraint kept the layers from polarising along the normal. This one was chosen from 8 that r²SCAN relaxed, by their energies, gaps, built-in fields and odd coordinations. It was made with Hf, of which Zr then replaced half, in an ordered pattern. r²SCAN aged it by keeping whichever of 252 local disturbances lowered it, and relaxed its atoms and its period. It is one model of many possible local structures.", "method": "Plane-wave PAW DFT in our DFT code, with waves that fade out about a cutoff of 510 eV and end at 561, the one k-point (¼, ¼, ¼) and 0.01 eV of Gaussian smearing. A model of springs sketched routes for this step, with its possible partners and the sides from which they meet. A learned potential followed those, and proposed 4 routes. The meta-GGA r²SCAN took a single point at each one's top, and relaxed the ends of each, with all atoms free in a fixed lattice. It ran a climbing-image nudged elastic band of five inner images on 2 of them, and the one with about the lowest top is given, with a preference for the named bonds and for low ends. The screened hybrid HSE06 then relaxed that route's ends and band again. The values in the double range-separated hybrid HISS are single points on HSE06's structures. A charge's periodic images are removed by this study's own solution of Komsa and Pasquarello's model for layered dielectrics. A band edge is the bulk's in the same functional, lined up by the potential in its layer. Every functional's start, top and end were solved with a search for lower electronic states. This is one step at one site of one model, and another mechanism can be lower. The energies have no vibrations, tunnelling or temperature.", "known_errors": "Against 10 measured activation energies of H₂'s reaction with dangling bonds and of the H's loss, with zero-point terms, HSE06 was 0.35 eV off on average (16% of their size). That missed our marks, but beat predicting no change between like cases. The others' mean misses were: HISS 0.36 eV (17%), r²SCAN 0.39 eV (18%). At the Si and Ge of a channel, its barriers counted from H₂ in the gas were on average 0.33 eV too low (21%), and its energies to free an H atom 0.48 eV too high (18%). Some of the measured barriers count from H₂ dissolved in the oxide, which could move that first error by 0.1 eV (6%) either way. Those are all in Si, SiGe, SiC or SiO₂, and no other material's, passivant's or step's energy was checked. In 162 cases drawn at random, a wider search from another seed found a top over 0.1 eV lower in r²SCAN for 11, by up to 1.05 eV (65% of its barrier). In 124 cases, VASP's r²SCAN barrier on the same structures differed by 0.01 eV on average (0.9%).", "notes": ["In r²SCAN another route's start, with the reactants placed otherwise, lies 0.07 eV under this one's, so the barrier from there is that much higher."], "conventions": "The reaction energy is the end's less the start's. Each is this route's own local minimum, with the reactants or the products side by side, and their lowest form can lie well under it. Atoms keep their numbers in the clean stack, but for added ones and the site's own H, which follow those, and z runs across the layers. Each near atom is given in one periodic image, so a bond may cross the cell's edge. An IAO charge is an atom's charge in our DFT code's intrinsic atomic orbitals. This thin cell's gap is wider than the bulk's, so it can hold a carrier on atoms that it would leave in a thick layer.", "bonds_in_HSE06": {"broken": ["O94–H263"], "formed": ["H262–H263"]}, "barrier_eV": {"HSE06": 0.96, "HISS": 1.05, "r²SCAN": 0.86}, "reverse_barrier_eV": {"HSE06": 0.11, "HISS": 0.15, "r²SCAN": 0.12}, "reaction_energy_eV": {"HSE06": 0.85, "HISS": 0.9, "r²SCAN": 0.73}, "agreement_of_the_functionals": {"spread_of_the_barrier": "0.19 eV, or 20% of HSE06's barrier", "all_give_the_reaction_energy_one_sign": true}, "paths": {"HSE06": {"distance_along_it_angstrom": [0.0, 0.36, 0.74, 1.15, 1.51, 1.91, 2.33], "uncorrected_energy_eV": [0.0, 0.05, 0.24, 0.59, 0.97, 0.89, 0.85], "lengths_angstrom": {"Hf27–H262": [2.24, 2.26, 2.32, 2.44, 2.52, 2.49, 2.42], "Zr32–H262": [2.25, 2.29, 2.33, 2.37, 2.35, 2.42, 2.53], "O94–H263": [0.97, 0.97, 0.98, 1.05, 1.44, 1.81, 2.11], "H262–H263": [2.18, 1.99, 1.64, 1.25, 0.89, 0.79, 0.77]}}, "r²SCAN": {"distance_along_it_angstrom": [0.0, 0.1, 0.71, 1.12, 1.5, 1.9, 2.36], "uncorrected_energy_eV": [0.0, 0.0, 0.22, 0.52, 0.86, 0.78, 0.73], "lengths_angstrom": {"Hf27–H262": [2.23, 2.23, 2.31, 2.42, 2.51, 2.49, 2.41], "Zr32–H262": [2.26, 2.25, 2.34, 2.37, 2.35, 2.42, 2.54], "O94–H263": [0.97, 0.97, 0.98, 1.04, 1.43, 1.82, 2.14], "H262–H263": [2.2, 2.17, 1.69, 1.28, 0.89, 0.79, 0.77]}}}, "hydrogen's_vibrations_in_r²SCAN": {"moving_atoms_with_all_others_held": ["H262", "H263"], "harmonic_modes_per_cm": {"start": [723, 793, 937, 1002, 1276, 3435], "top": ["402i", 592, 974, 1288, 1585, 2257], "end": [387, 428, 778, 928, 1181, 3926]}, "zero_point_energy_to_add_eV": {"barrier": {"H": -0.091, "D": -0.064}, "reverse_barrier": {"H": -0.058, "D": -0.041}, "reaction_energy": {"H": -0.033, "D": -0.024}}}, "rates": {"about": "Estimates as (kT/h) exp(−barrier/kT), with any zero-point term above, and with no entropy or tunnelling. They are for atoms that already lie as at that end, so the supply of a reactant isn't in them. A barrier under 0.15 eV has none, nor has a path with no top between its ends, or an end that is held or that lies over a dip. The isotope ratio is from the harmonic partition functions of the modes above. An error of 0.1 eV is a factor of 18 at 125 °C, and of 6 at 400 °C.", "forward at 125 °C": {"log10_per_second": {"HSE06": 1.9, "HISS": 0.8, "r²SCAN": 3.2}, "spread_in_decades": 2.4, "rate_over_that_with_D_for_every_moving_H": 2.4}, "forward at 400 °C": {"log10_per_second": {"HSE06": 6.6, "HISS": 6.0, "r²SCAN": 7.4}, "spread_in_decades": 1.4, "rate_over_that_with_D_for_every_moving_H": 1.9}}, "electrons_in_HSE06": {"gap of orthorhombic Hf₀.₅Zr₀.₅O₂, eV": 5.57, "start": {"iao_charges": {"H262": -0.38, "H263": 0.36, "Zr23": 1.56, "Hf27": 1.5, "Zr32": 1.57, "O94": -0.75}, "localised orbitals over the valence edge of orthorhombic Hf₀.₅Zr₀.₅O₂": [{"eV": 5.16, "spin": "both", "filling": 0.0, "largest_shares": {"Zr23": 0.17, "Zr32": 0.15, "H262": 0.08, "O90": 0.03}}]}, "top": {"iao_charges": {"H262": -0.17, "H263": 0.19, "Zr23": 1.54, "Hf27": 1.52, "Zr32": 1.57, "O94": -0.8}, "localised orbitals over the valence edge of orthorhombic Hf₀.₅Zr₀.₅O₂": [{"eV": 5.22, "spin": "both", "filling": 0.0, "largest_shares": {"Zr23": 0.22, "H262": 0.06, "Zr12": 0.06, "Hf27": 0.05}}]}, "end": {"iao_charges": {"H262": 0.02, "H263": 0.07, "Zr23": 1.54, "Hf27": 1.5, "Zr32": 1.57, "O94": -0.8}, "localised orbitals over the valence edge of orthorhombic Hf₀.₅Zr₀.₅O₂": [{"eV": 5.21, "spin": "both", "filling": 0.0, "largest_shares": {"Zr23": 0.17, "H262": 0.08, "Zr32": 0.08, "H263": 0.06}}]}}, "ends_in_HSE06": {"start": [{"atom": "H262", "bonds_angstrom": {"Zr23": 2.156, "Hf27": 2.241, "Zr32": 2.251}, "bond_angles_degrees": [105.4, 124.4, 129.9]}, {"atom": "H263", "bonds_angstrom": {"O94": 0.971}}, {"atom": "Zr23", "bonds_angstrom": {"O62": 2.069, "O76": 2.088, "O86": 2.119, "O52": 2.133, "O70": 2.137, "H262": 2.156, "O73": 2.273}}, {"atom": "Hf27", "bonds_angstrom": {"O54": 2.019, "O67": 2.09, "O69": 2.116, "O78": 2.132, "O81": 2.158, "O77": 2.214, "H262": 2.241}}, {"atom": "Zr32", "bonds_angstrom": {"O107": 2.035, "O77": 2.096, "O66": 2.108, "O94": 2.127, "O90": 2.142, "O120": 2.163, "H262": 2.251}}, {"atom": "O94", "bonds_angstrom": {"H263": 0.971, "Zr32": 2.127, "Hf38": 2.293, "Zr43": 2.364}, "bond_angles_degrees": [84.4, 99.3, 102.1, 106.7, 123.7, 131.2]}], "end": [{"atom": "H262", "bonds_angstrom": {"H263": 0.77, "Zr23": 2.249, "Hf27": 2.419}, "bond_angles_degrees": [82.0, 90.9, 127.4]}, {"atom": "H263", "bonds_angstrom": {"H262": 0.77, "Zr32": 2.38}, "bond_angles_degrees": [92.4]}, {"atom": "Zr23", "bonds_angstrom": {"O76": 2.006, "O62": 2.062, "O70": 2.082, "O86": 2.143, "O52": 2.145, "O73": 2.214, "H262": 2.249}}, {"atom": "Hf27", "bonds_angstrom": {"O54": 2.022, "O67": 2.044, "O78": 2.065, "O69": 2.101, "O81": 2.135, "O77": 2.206, "H262": 2.419}}, {"atom": "Zr32", "bonds_angstrom": {"O94": 1.985, "O107": 2.012, "O90": 2.14, "O77": 2.149, "O120": 2.169, "O66": 2.203, "H263": 2.38}}, {"atom": "O94", "bonds_angstrom": {"Zr32": 1.985, "Hf38": 2.137, "Zr43": 2.308}, "bond_angles_degrees": [100.2, 116.3, 139.1]}]}, "near_atoms_in_HSE06_angstrom": {"start": {"H263": [-0.8, 0.07, 0.77], "H262": [0.56, -0.28, -0.89], "O94": [-0.18, 0.05, 1.52], "O73": [-1.5, 1.41, -0.19], "Zr32": [1.2, -1.45, 0.92], "Zr23": [-1.38, -0.15, -1.84], "Hf38": [-0.14, 2.33, 1.27], "O90": [-0.59, -2.49, 0.39], "O81": [1.66, 2.04, 0.28], "O77": [2.84, -0.78, -0.2], "O70": [-2.71, -0.84, -0.31], "Hf27": [2.33, 0.96, -1.46], "O86": [-0.01, 0.04, -3.44], "O52": [-1.16, -2.22, -2.3], "O54": [1.1, 2.31, -2.33], "O115": [-1.91, 1.68, 2.46], "O66": [1.78, -3.07, -0.3], "Zr34": [-3.37, 0.95, 0.86], "O120": [2.53, -0.55, 2.37], "Zr43": [-1.5, -0.09, 3.48], "O69": [2.59, -0.67, -2.78], "O62": [-1.95, 1.6, -2.79], "O128": [-1.18, -2.16, 3.03], "O105": [-3.14, -0.67, 2.24], "O130": [1.17, 2.48, 2.87], "O147": [0.47, -0.03, 4.03], "O107": [1.47, -2.83, 2.38], "O67": [4.05, 1.45, -0.38], "O76": [-3.11, -0.67, -2.88], "O74": [1.44, -2.95, -2.95], "O78": [3.72, 1.6, -2.95]}, "top, those over 0.1 Å from the start": {"H263": [0.0, 0.0, 0.0], "H262": [0.34, -0.27, -0.78], "O94": [-0.08, 0.1, 1.43], "Zr32": [1.14, -1.48, 1.07], "Zr23": [-1.52, -0.12, -1.86], "O77": [2.7, -0.72, -0.17]}, "end, those over 0.1 Å from the start": {"H263": [0.27, 0.04, -0.56], "H262": [0.52, -0.41, -1.14], "O94": [-0.09, 0.09, 1.51], "Zr32": [1.1, -1.44, 1.1], "Zr23": [-1.58, -0.12, -1.88], "Hf38": [-0.14, 2.21, 1.25], "O77": [2.67, -0.7, -0.16], "Hf27": [2.42, 1.04, -1.49], "O120": [2.58, -0.6, 2.45], "Zr43": [-1.42, -0.12, 3.39], "O62": [-2.03, 1.63, -2.87], "O76": [-3.22, -0.66, -2.91]}}, "other_routes_in_r²SCAN": ["Its top lies 0.02 eV under the given one's."], "run_times": ["r²SCAN relaxation in our DFT code (261 atoms): 148 s on 16 vCPUs (AMD EPYC).", "r²SCAN single point with a search for lower states in our DFT code, 4 runs (261 to 262 atoms): 239 to 607 s each on 16 vCPUs (AMD EPYC, Intel Xeon).", "sketches of the reaction's routes from a model of springs: 3 s on 2 vCPUs (Intel Xeon).", "searches for saddles and their ends with a learned potential, and not DFT (262 atoms): 54 s on one shared H100.", "r²SCAN single point in our DFT code, 4 runs (262 atoms): 86 to 214 s each on 16 vCPUs (AMD EPYC, Intel Xeon, Intel Xeon 6975P-C).", "r²SCAN relaxation of a reaction's end in our DFT code, 8 runs (262 atoms): 178 to 661 s each on 16 vCPUs (AMD EPYC, Intel Xeon).", "r²SCAN elastic band in our DFT code, 2 runs (262 atoms): 1,145 to 1,480 s each on 16 vCPUs (AMD EPYC, Intel Xeon).", "HSE06 relaxation in our DFT code (261 atoms): 552 s on 16 vCPUs (AMD EPYC).", "HSE06 single point with a search for lower states in our DFT code (261 atoms): 51 s on one H200.", "HSE06 relaxation of a reaction's end in our DFT code, 2 runs (262 atoms): 634 to 1,800 s each on 16 vCPUs (AMD EPYC, Intel Xeon).", "HSE06 elastic band in our DFT code (262 atoms): 2,758 s on 32 vCPUs (AMD EPYC).", "HSE06 single point with a search for lower states in our DFT code, 3 runs (262 atoms): 55 to 56 s each on one H100.", "HISS single point with a search for lower states in our DFT code, 4 runs (261 to 262 atoms): 71 to 76 s each on one H100.", "r²SCAN displacements of hydrogen in our DFT code, 3 runs (262 atoms): 465 to 715 s each on 16 vCPUs (AMD EPYC, Intel Xeon)."]}